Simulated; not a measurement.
{"formula": "Li2TiGeO5", "space_group": "P4/nmm", "property": "the electronic and static permittivities, Born charges and optical vibrations at Γ", "method": {"name": "the dielectric response, starting from the crystal as relaxed in HSEsol", "program": "our DFT code", "run_in": "HSEsol", "as_run": ["Our DFT code calculated the response to a field and the vibrations at Γ by perturbation theory in HSEsol, for the relaxed crystal. The force constants come from a coarser k-mesh than usual, and are corrected by the change that r²SCAN shows between the two."], "by_quantity": ["birefringence: HSEsol, of the electrons alone, at long wavelengths; in size", "refractive index: HSEsol, of the electrons alone, at long wavelengths"], "in_general": "Perturbation theory gives the electronic permittivity and, except in most magnets, the Born charges. Where it can't take the ground state's functional, another stands in. Harmonic vibrations give the ions' part. Against measurements, r²SCAN's electronic permittivity was typically 5% off (HSE06's 2%), at worst 31% high or 66% low, and the top frequency 3%. Across 120 crystals, r²SCAN's static permittivity was typically 4% off below 20, and 21% above. Our DFT code gives the electrons' response and force constants. A repeat uses VASP. Our own scripts take slopes where runs give only forces or Berry phases, impose symmetry and sum rules, find the modes, and apply Gonze and Lee's formulas."}, "notes": ["Our DFT code calculated the response to a field and the vibrations at Γ by perturbation theory in HSEsol, for the relaxed crystal. The force constants come from a coarser k-mesh than usual, and are corrected by the change that r²SCAN shows between the two."], "caution": "Some of these results are doubtful; see the notes after them.", "values": {"electronic_permittivity": 3.33, "static_permittivity": null, "refractive_index": 1.826, "birefringence": 0.052, "lowest_optical_vibration_at_Γ_in_cm⁻¹": -65, "highest_vibration_at_Γ_without_the_longitudinal_shift_in_cm⁻¹": 891, "highest_vibration_at_Γ_with_the_longitudinal_shift_in_cm⁻¹": 969}, "structure": {"origin_choice": 2, "cell": {"a": 6.561, "c": 4.375}, "sites": [["Li", "4d", 0, 0, 0], ["Ti", "2c", 0.25, 0.25, 0.3896], ["Ge", "2b", 0.75, 0.25, 0.5], ["O", "2c", 0.25, 0.25, 0.775], ["O", "8i", 0.25, 0.5361, 0.2661]], "relaxed_in": "HSEsol", "starting_structure": "a calculated one from the Materials Project"}, "notes_on_the_results": {"notes": ["Electronic permittivity ε∞, with the ions held: 3.40 in the plane of a and b and 3.21 along c, with a mean of 3.33. Well below the gap and above the vibrations, the mean gives a refractive index of 1.826, and the birefringence is 0.052, with the lower index for a field along c.", "Born charges in e, as means over directions: Li +1.14 (principal values +0.98, +1.08 and +1.35), Ti +4.26 (principal values +3.72, +4.53 and +4.53), Ge +3.41 (principal values +2.44, +3.90 and +3.90), O1 −1.81 (principal values −3.19, −1.12 and −1.12), O2 −2.03 (principal values −3.25, −1.45 and −1.40).", "The static permittivity is too unsure to count as a result. A vibration at Γ is imaginary, at 65i cm⁻¹, so in HSEsol the crystal would distort, unless zero-point motion or heat holds it. The ions' response holds only at a minimum. Moving the atoms along the vibration at 65i cm⁻¹ would lower the space group to Aem2 or Pmn2_1, or further, depending on how its components are combined. From the electrons and the real vibrations alone, the static permittivity would be 9.93 in the plane of a and b and 9.06 along c, with a mean of 9.64.", "Optical vibrations at Γ, without the longitudinal shift, run from 65i to 891 cm⁻¹, and number 51. The lowest one's kinetic energy is 59% Li and 39% O, and the highest one's 88% O. With the field that a long polar wave brings, the highest frequency in any direction is 969 cm⁻¹, and that vibration's kinetic energy is 75% O and 19% Ti.", "By site, the lowest vibration's kinetic energy is 59% Li and 36% O1."], "on_the_method": {"caveats": ["The static permittivity is too unsure to count as a result. A vibration at Γ is imaginary, at 65i cm⁻¹, so in HSEsol the crystal would distort, unless zero-point motion or heat holds it."]}}, "run_times": {"this_calculation": ["Our DFT code, HSEsol DFPT Γ-point phonons with their ground state (18 atoms, 36 k-points): 6.6 min on 16 vCPUs (AMD EPYC).", "Our DFT code, r²SCAN DFPT Γ-point phonons with their ground state, 2 runs (18 atoms): 11 s (36 k-points) and 23 s (48 k-points) on 16 vCPUs (AMD EPYC).", "Our DFT code, HSEsol single point (18 atoms, 16 k-points): 21 s on 16 vCPUs (Intel Xeon).", "Our DFT code, HSEsol DFPT permittivity and Born charges with their ground state (18 atoms, 16 k-points): 3.1 min on 16 vCPUs (Intel Xeon).", "Together these used 2.8 vCPU-hours."]}}